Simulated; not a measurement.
{"formula": "Ga4Sn", "space_group": "C2/m", "property": "optical response and colour of a metal", "method": {"name": "r²SCAN", "program": "dft", "known_error": "In our tests on 21 metals, its reflectance near 633 nm missed the measured one by 4 percentage points in the median, but by 19 to 28 in copper, TiN and AuAl₂, and in an earlier test by 38 in VN."}, "notes": ["The spectrum is that of independent particles, without local fields or spin–orbit coupling. The free electrons' damping isn't calculated, but taken as 0.1 eV. The transitions between bands are smeared by 0.1 eV, and their lifetimes, which would smooth peaks and dips, are left out.", "A reflectance is a flat surface's at normal incidence, and the colour is that of its mirror reflection in daylight. They and ε are means over polarisations. The film is free-standing and has that mean ε, and the sunlight is AM1.5G. The sphere is far smaller than the wavelength, and a value for a range is a mean over photon energy.", "The lowest plasmon is taken as the first energy at which ε₁ rises through zero with an ε₂ under 2, or under 5 if that zero is sharp. The strongest peak of energy loss can lie far higher. Over 8 eV ε₁ often grazes zero, so the plasmon can be many eV wide, and another zero could have counted. Its energy hasn't been tested against measurement.", "The remaining notes are on the crystal's structure and ground state.", "r²SCAN puts grey tin, the reference for Sn, about 0.1 eV per atom too far below white tin, the metal (against the real difference in Mehl et al., arXiv:2010.07168). So a metal's formation energy can be about 0.1 eV too high for each Sn atom, as our fit to measured intermetallics also finds, with a wide scatter. That changes its energy above the hull only where elemental Sn is a competing phase."], "caution": "The crystal's structure or ground state is in some doubt; see the notes after the results.", "structure": {"cell": {"a": 7.741, "b": 4.255, "c": 6.589, "beta": 101.61}, "sites": [["Ga", "4i", 0.2892, 0, 0.6618], ["Ga", "4i", 0.3771, 0, 0.2824], ["Sn", "2a", 0, 0, 0]], "relaxed_in": "r²SCAN", "starting_structure": "a calculated one from the Alexandria database"}, "values": {"unscreened_plasma_energy_of_free_electrons_eV": 6.85, "least_unscreened_plasma_energy_over_polarisations_eV": 5.92, "polarisation_of_plasmon_and_onset": "in the direction in which the crystal conducts best", "lowest_plasmon_eV": 13.63, "interband_onset_eV": null, "reflectance_percent": {"450 nm": 75, "550 nm": 77, "633 nm": 80, "650 nm": 80}, "permittivity_at_633_nm": {"ε1": -31, "ε2": 28}, "interband_ε2": {"0.5 eV": 93, "0.75 eV": 87, "1 eV": 97, "1.25 eV": 85, "1.5 eV": 50, "2 eV": 26, "3 eV": 15, "5 eV": 3.3}, "plasmonic_quality_−ε1/ε2_at_633_nm": 1.1, "colour_CIELAB": {"L*": 90, "a*": 2, "b*": 2, "C*": 2}, "sunlight_absorbed_by_an_opaque_piece_percent": 21, "daylight_through_a_10_nm_film_percent": 13, "width_of_hyperbolic_range_eV": 0.0, "absorption_of_a_small_sphere_in_water_um2_per_um3": {"400 to 700 nm": 7.6, "700 to 1350 nm": 1.7}, "mean_interband_ε2_from_800_to_2500_nm": 84}, "ground_state": {"method": "r²SCAN", "program": "dft", "energy_above_hull_meV_per_atom": 107, "magnetic_order": "none"}, "notes_on_the_results": {"notes": ["The free electrons' plasma energy is 6.85 eV (7.3 at 26° from c, 7.3 along b and 5.9 at 15° from a). The plasmon is given for light polarised in the direction in which the crystal conducts best. With the transitions between bands, the lowest plasmon lies at 13.63 eV, where that polarisation's ε₁ rises through zero and ε₂, with the free electrons' part, is 0.17.", "Up to 8 eV, the mean ε₂ of the transitions between bands has a local peak of 97 at 1.0 eV. For light polarised in the direction in which the crystal conducts best, the ε₂ of the transitions between bands is already over 1 at 0.3 eV, the lowest energy that is looked at, so no onset is given. A clear window, in which it stays under 1 just above the plasmon, is looked for only where the plasmon lies under 5 eV.", "At 633 nm, depending on the polarisation, the reflectance runs from 77 to 83%, a contrast of 7 points by the unrounded values.", "The absorption of a small sphere of it in water has no strong, clear peak between 0.5 and 5 eV, but rises to 59 μm² per μm³ by 5 eV. The sphere's plasmon needs ε₁ near −3.5 and a small ε₂.", "From 0.66 eV to 1.07 eV, ε₁ is negative for one polarisation and positive for another. But to count as hyperbolic it has to be larger in size than ε₂ in both, and no such range is 0.05 eV wide. Within that stretch it comes nearest at 0.88 eV, where ε is −43 + 91i along b and 25 + 118i at 27° from c.", "The remaining notes are on the crystal's structure and ground state.", "Started from a learned potential's guess instead, DFT relaxes the crystal into another form, with space group P-3m1 and 20.90 Å³ per atom, which is 24 meV per atom lower, and which the energy above the hull doesn't count."]}, "run_times": {"this_property": ["r²SCAN single point with independent-particle optics (5 atoms, 576 k-points, 288-point k-mesh for the optics, 65 bands, k·p interpolation between the k-points): 76 s on 4 vCPUs (AMD EPYC)."]}}